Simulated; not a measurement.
{"property": "XPS core-level shifts at a defect", "host": "germanium", "formula": "Ge", "space_group": "Fd-3m", "defect": "S on a site of Ge next to S on a site of Ge", "symbol": "S_Ge–S_Ge(+2)", "charge": 2, "series": ["Core-level shifts of S in germanium", "Core-level shifts of the host's atoms around a guest on a site of Ge next to S on a site of Ge in germanium"], "method": "Every value is calculated by DFT, and not measured, in the plane-wave PAW program VASP 6.6.1. The cell has 216 sites, on the measured lattice (at 298 K, doi:10.1107/S0021889875010965), with one mean-value k-point, a cutoff of 410 eV, a finer grid for the density than usual and the PAW files Ge_GW and S_GW. The Ge that gets a hole has Ge_d_GW instead, whose d shell is in the valence, both with the hole and without, but not in the relaxation or the table of atoms. The start is the lowest state of this charge in an earlier search of many sites, shapes and spins, in r²SCAN and HSE06. Its relaxation is in the meta-GGA r²SCAN, as a closed shell. That state's bonds, charges and core levels are used to choose at most three atoms, within 5.5 Å of the defect. On that structure, r²SCAN, the screened hybrid HSE06 and the GGA PBEsol give each one's binding energy as the difference of two total energies (ΔSCF), without and with a whole core hole. Its electron leaves the cell, the valence electrons relax, and the atoms and the other core electrons are held. The hole has no spin, and there is no spin–orbit coupling. Such an energy holds a constant of the PAW file, so only its shift is given, from a reference in the same supercell. Our own code aligns each cell with the perfect one by its far atoms' core levels, and takes out the potential of a charged defect's images, as Kumagai and Oba's point charges (Phys. Rev. B 89, 195205) in the crystal's calculated static permittivity. Bader charges are from critic2, with the smooth valence density summed in the whole density's basins, so they can differ from all-electron ones. The warm-ups start from neutral atoms' density, which in a charged cell draws a harmless warning from VASP's mixer (BRMIX).", "definitions": "A positive shift is to a higher binding energy. It's that between two peaks of one sample, with one Fermi level, in the limit of few defects. A defect that moves the Fermi level also moves all the peaks together, which isn't counted. A charged defect's own potential is counted, with no screening by free carriers or by a nearby defect of the other sign. The initial-state part is from the Kohn–Sham core level in the ground state, and the screening part is the rest, which is negative where the electrons screen the hole better than at the reference. The final state is the one that an SCF with a closed shell reached, and there are no satellites, widths or intensities. Few atoms lie beside a dilute defect, so a shift doesn't show that its peak could be seen. A small v is a vacancy.", "lab_check": "This method missed its lab check, whose mark was a mean miss of 25%. On 36 shifts of a host's atom with one or two known bonds changed, r²SCAN's mean miss was 0.63 eV, or 56% of the measured shifts' mean size (59% in HSE06 and 52% in PBEsol). Of the 34 that were measured at 0.3 eV or more, it gave 33 the right sign and 1 almost no shift, but it gave the smaller shift of Si–H in silicon the wrong sign. All are lines of O, C, Si, Ge or As, so no metal's line was checked, and none was measured at a lone defect in a bulk crystal. They are of the same bond at a surface, at an interface or in a film, where its strain, screening and charge differ. Our shift was too large in 13 of the 14 where our defect was charged (mostly O–H), and too small in 15 of the 22 where it was neutral. On 6 shifts between two forms of a guest, mostly in heavily doped or implanted samples, r²SCAN's mean miss was 2.55 eV (89%), with every sign right. Most of that miss is from two shifts in SiO₂ between forms of opposite charge, which it made about 2.5 times too large.", "known_error": "In our tests in r²SCAN, a cell about twice as large moved 35 shifts at 16 charged defects by a mean 0.02 eV (1.5% of their mean size) and at most 0.08, and 12 shifts at 6 neutral ones by a mean 0.04 eV (6%) and at most 0.15, at a deep defect in silicon. A cutoff of 600 eV with harder PAW files for the light elements moved 20 shifts by a mean 0.01 eV (0.7%). Like atoms' core levels in the perfect cells differ by up to 0.04 eV, and mostly by under 0.01, so a shift of under 0.1 eV means little. Searching 61 defects again, with three times the random moves, found a lower state at 7 of their 183 stable charges (4%).", "notes": ["With one k-point, atoms that should be alike beside a deep defect in silicon can differ in their places and shifts, and the most shifted of them is the one given. This host's narrow gap probably gives it the same error.", "In our tests on a few gas molecules, the frozen core of this PAW file for S made S 2p shifts about 6% larger than all-electron ΔSCF's in PySCF."], "lines": [{"line": "S 2p", "atom": "S1", "which": "the defect's own S", "neighbours_in_r²SCAN": "3 Ge at 2.38 to 2.39 Å", "Bader_charge_in_r²SCAN_e": -0.76, "against": "the line of S_Ge(0) in the same crystal", "note": "With the hole the lowest empty level lies only 0.17 eV in PBEsol above the highest filled one, at this k-point, and the far atoms feel only part of the charge that they do of a hole in the perfect crystal (66% in PBEsol). So some charge may have fallen towards that hole, or another final state may lie close by, and this shift is less sure. With the hole in the reference the lowest empty level lies only 0.03 eV in PBEsol above the highest filled one, at this k-point. So some charge may have fallen towards that hole, or another final state may lie close by, and this shift is less sure.", "shift_eV": {"r²SCAN": 0.54, "HSE06": 0.55, "PBEsol": 0.45}, "agreement_between_methods": "The three methods agree on the sign. They span 0.10 eV, or 19% of their mean size.", "parts_in_r²SCAN_eV": {"initial_state": 0.41, "screening": 0.13}, "alignment_and_images_included_in_r²SCAN_eV": 0.29, "reference_sites_in_r²SCAN": [{"neighbours": "3 Ge at 2.38 Å", "Bader_charge_e": -0.79}]}, {"line": "Ge 2p", "atom": "Ge6", "which": "the Ge whose bonds the defect changes most, or one of several such, which is on or near a site of its own, 2.4 Å from the nearest part of the defect", "neighbours_in_r²SCAN": "1 S at 2.39 Å and 3 Ge at 2.43 to 2.47 Å", "Bader_charge_in_r²SCAN_e": 0.27, "against": "the line of Ge in the perfect crystal", "note": "With the hole the lowest empty level lies only 0.13 eV in PBEsol above the highest filled one, at this k-point, and the far atoms feel only part of the charge that they do of a hole in the perfect crystal (71% in PBEsol). So some charge may have fallen towards that hole, or another final state may lie close by, and this shift is less sure.", "shift_eV": {"r²SCAN": 0.92, "HSE06": 0.98, "PBEsol": 0.8}, "agreement_between_methods": "The three methods agree on the sign. They span 0.18 eV, or 20% of their mean size.", "parts_in_r²SCAN_eV": {"initial_state": 0.87, "screening": 0.05}, "alignment_and_images_included_in_r²SCAN_eV": 0.29, "reference_sites_in_r²SCAN": [{"neighbours": "4 Ge at 2.45 Å", "Bader_charge_e": 0.0}]}], "structure_in_r²SCAN": {"shape": "One S lies 0.38 Å from a 4-fold site of Ge, with 3 Ge at 2.38 to 2.39 Å. One S lies 0.37 Å from a 4-fold site of Ge, with 3 Ge at 2.38 to 2.39 Å. Those two atoms are 3.20 Å apart.", "largest_force_eV_per_Å": 0.02, "triplet_above_the_closed_shell_at_this_structure_and_k_point_eV": 0.66, "references": {"S_Ge(0)": "One S lies between the sites, with 3 Ge at 2.38 Å. A 4-fold site of Ge is empty, 1.08 Å from the S."}, "primitive_cell_Å": ["0.0000 2.8289 -2.8289", "-2.8285 -2.8288 0.0000", "0.0000 2.8289 2.8289"], "supercell_matrix": [[3, 6, 3], [3, 0, 3], [3, 0, -3]], "nearest_image_Å": 17}, "run_times": ["r²SCAN relaxation in VASP, with core levels and a triplet's single point, 2 runs (216 atoms): 745 to 1,543 s each on 16 vCPUs (AMD EPYC).", "r²SCAN relaxation of the perfect cell in VASP, with core levels (216 atoms): 403 s on 16 vCPUs (AMD EPYC).", "r²SCAN single point in VASP, and its Bader charges in critic2, 3 runs (216 atoms): 734 to 897 s each on 16 vCPUs (AMD EPYC, Intel Xeon).", "r²SCAN single points without a core hole and with each, in VASP, from a semilocal warm-up, 4 runs (216 atoms): 935 to 1,331 s each on 16 vCPUs (AMD EPYC).", "HSE06 single point without a core hole, in VASP, from a semilocal warm-up, 5 runs (216 atoms): 1,335 to 2,409 s each on 16 vCPUs (AMD EPYC, Intel Xeon).", "HSE06 single point with a core hole, in VASP, from a semilocal warm-up, 4 runs (216 atoms): 1,586 to 2,602 s each on 16 vCPUs (AMD EPYC).", "PBEsol single points without a core hole and with each, in VASP, from a semilocal warm-up, 4 runs (216 atoms): 370 to 684 s each on 16 vCPUs (AMD EPYC, Intel Xeon).", "PBEsol single point without a core hole, in VASP, from a semilocal warm-up (216 atoms): 180 s on 16 vCPUs (AMD EPYC)."]}